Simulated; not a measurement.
{"formula": "PdTeCl2", "space_group": "P-1", "property": "Bader charges", "method": {"name": "r²SCAN+rVV10, with Bader's analysis of the density", "program": "our DFT code", "known_error": "In our tests on over 100 crystals, our DFT code's and VASP's mean charges of an element differed by 0.01 e in the median, and by about 0.3 e at most, in perchlorates, where our DFT code's match a calculation with all the electrons."}, "notes": ["A Bader charge is not an oxidation state: in a salt it's usually smaller, and in an alloy it also counts how the atoms share the space.", "Our own script averages the atoms' charges, and gives any maximum of the density on a bond between two like atoms of a non-metal or metalloid to those atoms.", "The values leave out spin–orbit coupling.", "The remaining notes are on the crystal's structure and ground state.", "In our tests on compounds of Rh, Ir, Pd, Pt or Au with oxygen or a halogen, the gap in r²SCAN+rVV10 was typically 30 to 50% narrower than HSE06's, which may itself be too wide."], "caution": "The crystal's structure or ground state is in some doubt; see the notes after the results.", "values": {"mean_charges_e": {"Pd": 0.16, "Te": 0.79, "Cl": -0.47}, "mean_basin_volumes_Å3": {"Pd": 18.0, "Te": 24.4, "Cl": 27.3}}, "structure": {"cell": {"a": 3.99, "b": 6.665, "c": 7.781, "alpha": 70.73, "beta": 84.05, "gamma": 85.05}, "sites": [["Pd", "2i", 0.23, 0.2607, 0.4913], ["Te", "2i", 0.3202, 0.9922, 0.3168], ["Cl", "2i", 0.1799, 0.482, 0.69], ["Cl", "2i", 0.3085, 0.7907, 0.9375]], "relaxed_in": "r²SCAN+rVV10", "starting_structure": "a calculated one, made by putting other elements into a structure from the Materials Project or the Crystallography Open Database and relaxing it with the learned potential PET-OMat"}, "ground_state": {"method": "r²SCAN+rVV10", "program": "our DFT code", "energy_above_hull_meV_per_atom": 4, "magnetic_order": "none"}, "notes_on_the_results": {"notes": ["The remaining notes are on the crystal's structure and ground state.", "Learned potentials relaxed some other structures of this formula and put them higher, and DFT didn't calculate them, so one may still be lower."]}, "run_times": {"this_property": ["Our DFT code, r²SCAN+rVV10 single point with Bader charges (8 atoms, 200 k-points): 17 s on 16 vCPUs (Intel Xeon)."]}}